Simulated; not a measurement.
{"material": "amorphous Cu₆₀B₂₂W₁₈", "family": "amorphous metals", "design": {"base": "Cu", "second": "B", "second_percent": 22, "third": "W", "third_percent": 18, "fourth": null, "fourth_percent": 0}, "nominal_atomic_percent": {"B": 22.0, "Cu": 60.0, "W": 18.0}, "method": "The learned potential PET-MAD-S 1.6 cooled 6 melts of about 100 atoms (starting temperature 4000 to 4500 K) at 110 to 120 K/ps, with its pressure corrected to DFT's, to 45% of their starting temperature, and then to 300 K in a few ps. r²SCAN then relaxed each glass's atoms and volume at 0 K. So fast a quench leaves more disorder than a real glass has, and the composition may really crystallise or unmix. VASP then calculated the cells in r²SCAN at one k-point, without spin. A cell counts as relaxed if no force is over 0.15 eV/Å. For the moduli, our DFT code relaxed the atoms of each cell further, to a tolerance of 0.01 eV/Å, in r²SCAN at one k-point, at VASP's volume and with spin treated as in VASP. In the cells that gave moduli, atoms moved by up to 1.83 Å, so some of the moduli are of a slightly different structure from the other values'. Our DFT code then relaxed the atoms again under each of six strains, at ±1%. A cell gives no moduli if an atom then moves by over 0.15 Å. The cells that stay elastic may be stiffer than the others. A standard error from two or three cells can be far too small. One k-point is coarse for a metal, so a finer mesh could move the moduli either way. The moduli are Voigt's averages, an upper bound. Neighbours are counted within the mean of their solid-angle shells (but within 0.4 Å of the sum of their covalent radii for a pair of B or P with B, Si, P or Ge), and their means are over the atoms. The mean bond length averages each kind of bond's median. In the list of neighbours alone, the pairs of W with any metal are instead counted up to the first minimum in each pair's radial distribution function, pooled over our metallic glasses: 3.48 Å for Cu–W and 3.74 Å for W–W. Those minima are broad, and cutoffs that were 0.1 Å shorter would lower the count around W by 2%. The longest of those pairs needn't touch. The solid-angle shells leave out a large atom's furthest neighbours, so the mean coordination number is under this list's average of 12.1, and the mean bond length is shorter than it would be over this list's pairs. Counts up to those minima weren't in the check against measurements. The formation energy is from the elements' crystals and molecules, whose runs had their own cutoff and k-meshes, with no correction.", "check_against_measurements": {"summary": "Against measurements on amorphous metals, this method's mean error, and its root-mean-square error in a change, were: density 3% high and 9% (31 cases); Young's modulus 9% low and 17% (58 cases, and 2 with no value). Over amorphous materials of all sorts, they were 1% high and 2% for 50 bond lengths, and 1% high and 13% for 53 coordination numbers. No formation energy or thermal conductivity was compared. Magnetisations were compared almost only for alloys rich in Fe, Co and Ni. The spins start parallel, so a dilute alloy can keep a moment here and really be no ferromagnet, as Co₄₅Y₅₅ did, with 0.12 T. Moduli for which DFT relaxed the atoms under strain, as here, weren't compared with measurements. In those that were, a learned potential proposed how the atoms shift, which relaxes them less fully, and so gives stiffer values. So this record's method is probably further below measured moduli, on average, than that comparison shows.", "properties": {"density": {"bar": "missed, with an error in a change of 9%, against a bar of 5.5% and 80% for predicting no change", "least_change_taken_as_resolved": "10%"}, "Young's modulus": {"bar": "unchecked", "least_change_taken_as_resolved": "22%"}}}, "caution": "Some of these results are doubtful; see the notes after them.", "density_g_per_cm3": {"mean": 10.75, "standard_error": 0.024, "cells": 6}, "youngs_modulus_gpa": {"mean": 124.857, "standard_error": 3.483, "cells": 3}, "mean_coordination": {"mean": 11.66, "standard_error": 0.042, "cells": 6}, "mean_bond_length_angstrom": {"mean": 2.506, "standard_error": 0.002, "cells": 6}, "formation_energy_ev_per_atom": {"mean": 0.177, "standard_error": 0.008, "cells": 6}, "reuss_lower_bound_on_youngs_modulus_gpa": 99.886, "neighbours": {"B": {"B": {"number": 0.682, "median_distance_angstrom": 1.771}, "Cu": {"number": 4.644, "median_distance_angstrom": 2.21}, "W": {"number": 3.394, "median_distance_angstrom": 2.302}}, "Cu": {"B": {"number": 1.703, "median_distance_angstrom": 2.21}, "Cu": {"number": 8.428, "median_distance_angstrom": 2.551}, "W": {"number": 2.144, "median_distance_angstrom": 2.78}}, "W": {"B": {"number": 4.148, "median_distance_angstrom": 2.302}, "Cu": {"number": 7.148, "median_distance_angstrom": 2.78}, "W": {"number": 4.537, "median_distance_angstrom": 2.902}}}, "notes_on_the_results": {"known_limit": "A later test found that the cells of amorphous Cu₆₀B₂₂W₁₈ have partly unmixed. On average, Cu is 75% of the atoms in a cell's richer half and 45% in the other, where a random mix would give about 68% and 52%. The means over the cells may therefore depend on their size, and needn't be a uniform film's.", "remarks": ["Cell 2 gave no elastic constants. An atom moved by over 0.15 Å under a strain of 1%, which doesn't count as elastic.", "Cell 3 gave no elastic constants. An atom moved by over 0.15 Å under a strain of 1%, which doesn't count as elastic.", "Cell 4 gave no elastic constants. An atom moved by over 0.15 Å under a strain of 1%, which doesn't count as elastic."]}, "run_times": ["tight r²SCAN relaxation in our DFT code, 6 runs (100 atoms): 26 to 334 s each on 16 vCPUs (AMD EPYC).", "r²SCAN relaxations in our DFT code at a strain of each sign, 21 runs (100 atoms): 39 to 140 s each on 16 vCPUs (AMD EPYC, Intel Xeon)."]}